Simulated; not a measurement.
{"step": "SiHF* → SiF* + H*", "face": "Mo(110)", "about": "Part of a network of reactions for the thermal atomic layer deposition of Mo on itself. The slab was cut from the crystal at rev-vdW-DF2's lattice (a = 3.149 Å), and is 6.7 Å thick, with its lowest 50% of atoms held. In rev-vdW-DF2's tests of this slab with Cl, CO and an adatom, a finer k-mesh than the energies' moved an energy of adsorption by up to 0.03 eV (1.5%), a wider cell (where the site was the same) by 0.02 eV (0.8%), and more held layers by 0.02 eV (0.9%), where the percentages are of those energies' mean size. ", "method": "Plane-wave PAW DFT in our DFT code. rev-vdW-DF2 made the structures and vibrations, from starts that learned potentials proposed, and r²SCAN+rVV10, optB88-vdW and RPBE are single points on those structures. optB88-vdW is close kin to rev-vdW-DF2, so their agreement shows little, and RPBE has no dispersion, so it binds large fragments too weakly. A star marks what is adsorbed. Each fragment is alone in its cell on a clean face, where a film that grows is crowded and rough. Energies are electronic, with no zero-point energy unless they say so. The slab is Mo64, with its lowest 32 atoms held, in a cell of 1.12 nm² by 22.5 Å, with a dipole correction. Its k-mesh is 2×2 shifted for structures and 3×3 for energies, which are extrapolated from a Gaussian smearing of 0.2 eV. Each energy had a search for lower electronic states. rev-vdW-DF2's also tested for a magnet, and the other methods have spin only where it found one. Wavenumbers are with the slab held still, so by the reduced mass the stretch of a bond to one of its atoms is too low, by up to about half where that atom is much the lighter. Reactants and products are each at their lowest found, and apart, from runs that aren't among those timed here. Atoms count as bonded within 1.22 times the sum of their covalent radii plus 0.1 Å, and hollows of different stacking aren't told apart.", "search": "The learned potential PET-MAD began 18 scans and 40 guesses with the bonds half made, and refined the lowest, which it also tried at 24 other places. DFT tried 1 of the lowest paths, and a lower one may exist. Moves between sites and conformers are taken to be faster than the step. One calculator jumped between all these structures, which is the likely cause of any warning on its trajectory's energy.", "known_errors": ["Against 15 barriers of small molecules on Ru, Rh, Ir and NiAl, derived from measurements (three are those of functionals that match molecular beams, one of them RPBE), the mean absolute error was 0.41 eV (46% of the mean size) in rev-vdW-DF2, 0.50 (55%) in r²SCAN+rVV10, 0.35 (39%) in optB88-vdW and 0.16 (18%) in RPBE. On average rev-vdW-DF2 put the 7 from the gas 0.56 eV (77%) too low, the 5 splittings on the surface 0.29 eV (31%) too low and the 3 recombinations 0.28 eV (22%) too high. In rev-vdW-DF2, 29 differences between them of over 0.2 eV (0.87 on average) were 58% off, and 86% had the right sign. So rev-vdW-DF2 missed our pass mark (0.2 eV and 25%, with differences under 50% off and 85% right in sign). RPBE met it. Trends between faces are barely tested. No measured case had a halogen, a precursor or a large ligand, or was on Mo or a silicide.", "A random 162 steps were searched again on PET-MAD alone, about three times as hard and from another seed. In rev-vdW-DF2 its top was over 0.1 eV lower (about 14% of a typical barrier) in 24, and that much higher in 11. Only 10 of the lower ones were converged saddles that lead to the products, and those were at most 0.5 eV lower.", "As a test of the program alone, VASP made r²SCAN+rVV10 single points on the same structures for 1099 steps of smaller fragments without spin. Its barriers differed from our DFT code's by a mean 0.004 eV (0.6% of their mean size), and by at most 0.03."], "outcome": "The top is a saddle that was converged on DFT's forces, with a negative curvature along its mode. DFT relaxations from its two sides gave the structures before and after it. Those could stop at 0.05 eV/Å, so either may be a shelf and no true minimum.", "top_above_the_reactants_eV": {"rev-vdW-DF2": 0.13, "r²SCAN+rVV10": 0.14, "optB88-vdW": 0.12, "RPBE": 0.13, "range": "0.02 eV, 15% of their mean size (0.02 eV without RPBE)"}, "reaction_energy_eV": {"rev-vdW-DF2": -0.44, "r²SCAN+rVV10": -0.48, "optB88-vdW": -0.44, "RPBE": -0.43, "range": "0.05 eV, 11% of their mean size (0.04 eV without RPBE)", "signs": "agree"}, "rates": {"about": "By transition-state theory, at kT/h over the highest in free energy of the top and the two sides, with no tunnelling, diffusion or count of equivalent paths. Where two fragments meet, a constant is per site, and is to be multiplied by both coverages. The adsorbate's atoms vibrate harmonically on a rigid slab, with imaginary modes and those under 50 cm⁻¹ raised to that, which understates the entropy of what is loosely bound.", "°C": [200, 300, 400], "forward": {"rev-vdW-DF2_zero_point_change_to_the_top_eV": -0.05, "rev-vdW-DF2_prefactor_over_the_top_at_300_°C_per_s": "4.1e+12", "log10_rate_constant_per_s": {"rev-vdW-DF2": [11.7, 11.9, 12.1], "r²SCAN+rVV10": [11.5, 11.8, 11.9], "optB88-vdW": [11.8, 12.0, 12.1], "RPBE": [11.7, 11.9, 12.1], "range": [0.3, 0.2, 0.2], "range_without_RPBE": [0.3, 0.2, 0.2]}}, "backward": {"rev-vdW-DF2_zero_point_change_to_the_top_eV": -0.04, "rev-vdW-DF2_prefactor_over_the_top_at_300_°C_per_s": "1.1e+13", "log10_rate_constant_per_s": {"rev-vdW-DF2": [7.3, 8.4, 9.1], "r²SCAN+rVV10": [6.8, 7.9, 8.7], "optB88-vdW": [7.4, 8.5, 9.2], "RPBE": [7.5, 8.5, 9.2], "range": [0.7, 0.6, 0.5], "range_without_RPBE": [0.6, 0.6, 0.5]}}}, "in_rev-vdW-DF2": {"apart": {"SiHF*": "Si to 4 Mo; H to 1 Mo", "SiF*": "Si to 4 Mo", "H*": "H to 3 Mo"}, "along_the_path": {"before": {"eV_against_the_top_on_the_structures_mesh": -0.01, "parting_Si2–H3_Å": 1.81, "bonded": "Si to 4 Mo; H to 1 Mo"}, "top": {"eV_against_the_top_on_the_structures_mesh": 0.0, "parting_Si2–H3_Å": 2.09, "bonded": "Si to 4 Mo; H to 1 Mo"}, "after": {"eV_against_the_top_on_the_structures_mesh": -0.65, "parting_Si2–H3_Å": 3.83, "bonded": "Si to 4 Mo; H to 3 Mo"}}, "at_the_top": {"bonds_to_the_slab_Å": {"Si2–Mo(s)": [2.48, 2.49, 2.54, 3.07], "H3–Mo(s)": [1.78]}, "own_bonds_Å": {"F1–Si2": 1.61}, "bader_charge_e": -0.5, "bader_charges_e": {"F1": -0.86, "Si2": 0.71, "H3": -0.34}, "work_function_eV": {"clean": 4.84, "with_it": 5.2}, "d_band_centre_of_the_bonded_atoms_when_clean_eV": -0.21, "largest_move_of_a_slab_atom_Å": 0.12, "wavenumbers_cm-1": "407i 102 103 211 218 271 366 855 1626", "structure_Å": "F1 0.00 0.00 3.42; Si2 -0.06 0.05 1.81; H3 -1.75 1.27 1.89; Mo(s) -1.61 1.13 0.12; Mo(s) -0.70 -1.51 -0.02; Mo(s) 1.19 1.16 -0.02; Mo(s) 2.01 -1.42 0.09"}}, "run_times": ["a search for a fragment's poses with the learned potential PET-MAD (67 atoms): 96 s on 16 vCPUs (AMD EPYC).", "a search for a step's saddles with the learned potential PET-MAD (67 atoms): 218 s on 16 vCPUs (AMD EPYC).", "rev-vdW-DF2 search for a saddle and its ends in our DFT code, with the learned potential PET-MAD choosing the steps (67 atoms): 256 s on 16 vCPUs (AMD EPYC).", "rev-vdW-DF2 relaxation of a slab in our DFT code (64 atoms): 29 s on 16 vCPUs (AMD EPYC).", "rev-vdW-DF2 single point on a slab in our DFT code, with a search for lower electronic states, 3 runs (64 to 67 atoms): 19 to 250 s each on 16 vCPUs (AMD EPYC).", "r²SCAN+rVV10 single point on a slab in our DFT code, with a search for lower electronic states, 2 runs (64 to 67 atoms): 117 to 123 s each on 16 vCPUs (AMD EPYC).", "optB88-vdW single point on a slab in our DFT code, with a search for lower electronic states, 2 runs (64 to 67 atoms): 37 to 65 s each on 16 vCPUs (AMD EPYC).", "RPBE single point on a slab in our DFT code, with a search for lower electronic states, 2 runs (64 to 67 atoms): 29 to 32 s each on 16 vCPUs (AMD EPYC).", "rev-vdW-DF2 force constants of an adsorbate by finite differences in our DFT code (67 atoms): 234 s on 16 vCPUs (AMD EPYC)."]}